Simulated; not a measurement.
{"film": "Ni2Si", "face": "δ-Ni₂Si(100)", "precursor": "NiCl2", "co_reactants": ["Si3H8"], "about": "A calculated cycle of thermal atomic layer deposition (ALD), in growth on one face of the film itself, so it says nothing of nucleation on another material. Its values are calculated, and use a measurement only where they say so. The precursor and the process may never have been tried, and volatility wasn't calculated. * marks an adsorbed species, (g) a gas and (s) a solid. Formulas show which atoms are joined, and no multiple bonds.", "caveat": "In rev-vdW-DF2's tests of this slab with Cl, CO and an adatom, a finer k-mesh than the energies' moved an energy of adsorption by up to 0.007 eV (0.5%), a wider cell (where the site was the same) by 0.009 eV (0.7%), and more held layers by 0.07 eV (5.0%), where the percentages are of those energies' mean size. The film is taken to be this form of the crystal, though it may grow in another, or be amorphous.", "series": ["Thermal ALD on δ-Ni₂Si(100) with Si3H8, in which the metal's precursor changes", "Thermal ALD on δ-Ni₂Si(100) from NiCl2, in which the co-reactant changes", "Thermal ALD from NiCl2 and Si3H8, in which the film or its face changes"], "conditions": "NiCl2 at 10 Pa for 2 s, then Si3H8 at 100 Pa for 10 s, each followed by 5 s in vacuum. Single NiCl2 units are in equilibrium with larger molecules, which are taken to land as such units with no barrier.", "method": {"slab": "The slab was cut from the crystal at rev-vdW-DF2's lattice (a = 5.016, b = 3.715, c = 7.040 Å), and is 6.9 Å thick, with its lowest 44% of atoms held and Ni outermost. In rev-vdW-DF2 it had the lowest surface energy, by only 1 to 3%, of 57 endings of 9 low-index faces that aren't polar, each in its smallest cell, at chemical potentials midway between those of the film's equilibria with its two neighbouring solids.", "dft": "Plane-wave PAW DFT in our DFT code. Each adsorbed fragment and each step was calculated alone on a slab about 11 to 14 Å wide. Learned potentials proposed poses and paths, and rev-vdW-DF2 gave the structures and the adsorbates' harmonic vibrations. r²SCAN+rVV10, optB88-vdW and RPBE are single points on those. optB88-vdW is close kin to rev-vdW-DF2, so their agreement shows little. RPBE has no dispersion, and can leave a molecule unbound on those structures, which acts as a false barrier to its landing, so its kinetics means little for bulky precursors.", "network": "The steps were listed by rule: the loss of each ligand, the scissions of small fragments, chosen transfers of H and of ligands, and the ways to volatile products. A step outside that list may be faster. A metal complex or silane that any of our cycles doses is taken only in the pose in which it lands, even where a step makes it on the face. Some have a form that is lower by 0.2 to about 2 eV, so such a step can be far too slow.", "rates": "Harmonic transition-state theory, on the adsorbates' own modes less a saddle's lowest, with those under 50 cm⁻¹ raised to that, and ideal gases with their full entropy. There's no tunnelling, and equivalent paths count once. Diffusion and a molecule's landing in its adsorbed state are assumed to have no barrier. An atom joins or leaves a solid, with no barrier, as a bare adatom. On a flat face a lone one usually lies well above the solid, so the last ligand may leave more easily at a real step or island. A metal atom can also do so with one of the face's O, as at a kink, and in a further run with one halogen. Either can give etching, which may or may not be real. Where DFT's layers of a compound film's own elements, or of Al or Zn, gather into islands, atoms also pass straight between those and the solids, which can speed etching as well as growth, though a step's values are a lone adatom's. Other atoms first have to leave theirs.", "simulation": "Our own mean-field rate equations, with 15 sites a nm² and nothing fitted to measurements, ran from the clean face for up to 100 cycles. Residues can go on building up for thousands, so even a growth that isn't marked as still changing may later fall, or stop. By-products never return, one with a metal, Si or B but no C or H leaves no faster than its vapour pressure in that functional allows (where it isn't also a reactant, and the calculated solids and 100 Pa of O2 can make it up; RPBE's is often many powers of ten above the others', and can give false etching), and the face keeps its structure. In a cycle, residues stay on top and block the face, and a solid that their chemical potentials favour is only noted. The precursor was also run by itself, on the steps that all its cycles on this face share, and once more with its metal's carbides, nitrides, oxides and phosphides free to grow and one atomic layer of the film within reach. Any carbon of its own can also become graphite, with no barrier, in a third such run, and in no other. In those three its own O, and its N except on a nitride, are crowded as its other fragments are. No other solid has a surface of its own, so the model can miss the growth of an oxide that ends a real window. The cycles ended sooner only where they repeated exactly, or were very slow to integrate. Any others are marked as still changing if their deposit varied by over 5% plus 0.005 atoms a nm² in the last 30, unless they swing. A swing's mean can depend on the time steps. The metal and each calculated compound of the film's two elements can grow, with no barrier to nucleation or to mixing, though a bare metal atom reaches a compound only through its pure solid, and one atomic layer of the earlier film can react in each cycle, or in the whole of a reactant's run by itself. Many windows rest on that depth. Si or B that nothing takes up stays adsorbed, so its dose limits itself by assumption. Bare foreign adatoms that are under 1e-20 a site name no solid, unless the face also holds islands of them, or bare carbon chains.", "crowding": "A fragment's binding weakens as in DFT's layers of it, or of one with the same two or more atoms other than H, and steeply beyond the densest, which a small cell can make too sharp for a large ligand. Any other, and NH3, is raised by the layer's spreading pressure times its van der Waals footprint, and if it's volatile by at most its binding. Any attraction in DFT's layers is left out, unless single atoms gather into islands. A gas with a calculated vapour pressure counts as volatile above 1e-4 Pa, a sharp switch that can itself start or stop the growth. Only this cycle's own layers lend their curves, so another cycle on this face may crowd the same fragment differently. A molecule that may lie on top of the layer takes almost no room, so one that evaporates slowly can pile up past a layer. A metal complex's saddle is raised as its reactants are, and any other by the mean of its two sides. There are no hydrogen bonds between unlike species, so NH3 and H2O are hindered too much. In 5678 of our rev-vdW-DF2 calculations of a fragment or a saddle in a layer of another, made after this rule was chosen, the mean rise was 0.52 eV, and 0.80 eV by this rule, whose mean error was 0.50 eV (77% of the rises' mean size). 40% of those layers were of O, CO, Cl or F, and 75% on pure metals. A full layer can jam, since a step's products need their whole size in it, which can give a false lack of growth. Growth can be very sensitive to those sizes: making one residue 7% smaller cut one cycle's a hundredfold, and giving fragments that differ only in H their own sizes, in place of one, moved some onsets by over 200 K, in several functionals alike. The model also assumes that H crowds only H, that bare metal atoms crowd only each other, that a co-reactant's own O, N, halogen, Si, B, Al or Zn species crowd only each other (but for O beside a halide or oxide precursor), and that all the rest crowd each other. In DFT's layers those groups do crowd each other. The assumption stands in for a real layer's defects and for reactions on top of it, so the groups' amounts can add up to more than a real face holds. One further run has a single group."}, "checks_against_measurements": ["This model missed our pass mark against published processes (70% of each outcome right, and temperatures within 50 K, better than guessing their median and 75% in order). So did an earlier version, whose cases guided its changes. It ran at its own doses, on flat faces, and is fitted to no case, but wasn't built blind to any. Growth counted, self-limited or not, at any temperature that the paper tried, unless one foreign solid stayed favoured. The figures are rev-vdW-DF2's. Its new cases are too few for a pass. Of 6 processes that grew the metal, it grew it in 3, but all of those are just old cases with one more dose. In 6 that grew an oxide or a nitride, it grew no metal, but nothing else either. For 7 precursors, its temperatures of decomposition were a mean 219 K from the published ones (42% of the absolute temperature; +162 K with its sign), or 120 K (23%; +40 K) if their carbon can become graphite, against 85 K for guessing their median. Many of the published ones are only upper bounds, and one is disputed. On the old cases, which are no test of the changes, it grew the metal in 19 of the 24 that did (RPBE in 4, and rev-vdW-DF2 in 2 if every adsorbate crowds every other), and wrongly in 3 of the 11 that didn't. It was off by 78 K (16%; +58 K) in 18 lowest reported temperatures of growth, against 47 K for guessing, and by 267 K (50%; +255 K) in 8 of decomposition, or 126 K (24%; +37 K) with graphite, against 86 K. Temperatures outside 50 to 650 °C count as those ends, and without graphite 9 of the 15 precursors didn't decompose below 650 °C. Most of the processes that grew the metal burn the ligands of Ru, Rh or Ir, and none confirms the model's growth from a chloride, or of a silicide or an aluminide.", "Against the tabulated enthalpies of 26 whole reactions of 12 precursors (halides, carbonyls and RuO₄), for each molecule of precursor, the mean absolute error was 1.57 eV (47% of the mean size) in rev-vdW-DF2, 1.59 (47%) in r²SCAN+rVV10, 1.94 (57%) in optB88-vdW and 1.76 (52%) in RPBE. Every one was too far uphill in every method, so the methods' spread doesn't show this error. VASP repeated three of them in all but RPBE, and was a further 0.05 to 0.36 eV uphill (2% to 13% of the error). In rev-vdW-DF2, 93 differences between them of over 0.3 eV (5.1 on average) were 15% off, and 95% had the right sign. So rev-vdW-DF2 missed our pass mark (0.5 eV and 15%). For 3 that burn two precursors' ligands, the mean absolute error was 5.53 eV (8.9% of the mean size) in rev-vdW-DF2, 4.46 (7.1%) in r²SCAN+rVV10, 5.67 (9.1%) in optB88-vdW and 4.88 (7.8%) in RPBE. So rev-vdW-DF2 missed our pass mark (the same).", "Against 15 barriers of small molecules on Ru, Rh, Ir and NiAl, derived from measurements (three are those of functionals that match molecular beams, one of them RPBE), the mean absolute error was 0.41 eV (46% of the mean size) in rev-vdW-DF2, 0.50 (55%) in r²SCAN+rVV10, 0.35 (39%) in optB88-vdW and 0.16 (18%) in RPBE. On average rev-vdW-DF2 put the 7 from the gas 0.56 eV (77%) too low, the 5 splittings on the surface 0.29 eV (31%) too low and the 3 recombinations 0.28 eV (22%) too high. In rev-vdW-DF2, 29 differences between them of over 0.2 eV (0.87 on average) were 58% off, and 86% had the right sign. So rev-vdW-DF2 missed our pass mark (0.2 eV and 25%, with differences under 50% off and 85% right in sign). RPBE met it. Trends between faces are barely tested. No measured case had a halogen, a precursor or a large ligand, or was on Mo or a silicide.", "Against 9 binding energies of H, O and small molecules on Ru, Rh and Ir, derived from measurements, the mean absolute error was 0.33 eV (29% of the mean size) in rev-vdW-DF2, 0.49 (43%) in r²SCAN+rVV10, 0.33 (29%) in optB88-vdW and 0.29 (25%) in RPBE. In rev-vdW-DF2, all of them were too strong. RPBE's error is mostly that of NH₃ and two alkanes, which it binds too weakly or not at all. In rev-vdW-DF2, 7 differences between them of over 0.2 eV (0.61 on average) were 25% off, and 100% had the right sign. So rev-vdW-DF2 missed our pass mark (0.2 eV and 25%, with differences under 50% off and 85% right in sign). Trends between faces are barely tested. No measured case had a halogen, a precursor or a large ligand, or was on Mo or a compound."], "this_network": {"fragments": 29, "steps": {"with a saddle": 35, "with no saddle on their lowest proposed path": 1, "with an estimated top": 3, "dropped, since a fragment of theirs falls apart by itself": 1}, "layers": 7}, "how_steps_are_given": "Each functional's list is the reaction energy and the barrier (electronic, in eV), and log10 of the rate constant per second at 200, 300 and 400 °C. All are for the bare face, and count from reactants that lie apart, so crowding changes them. A rate is the constant times each reactant's coverage, and a landing's is for one site at its dose's pressure. The bonds and the prefactor are rev-vdW-DF2's, and the prefactor goes with the electronic barrier at 300 °C. The lists of fastest steps rank only scissions, chosen transfers and desorption, and not additions or most other reverse steps, which may be faster.", "cycle": {"simulation": "rev-vdW-DF2's at 100 °C", "outcome": "self-limited growth, off the film's composition; a dose converts or removes nearly all of the main solid within reach, so the amounts may depend on that assumed depth", "its last cycle's balance for each Ni atom, to two figures, without traces but with side reactions, which an endless supply of gas can make huge": "0.5 [NiCl2]2(g) + 0.97 Si3H8(g) → NiSi2(s) + 0.15 SiHCl3(g) + 0.72 SiCl2(g) + 3.8 H2(g)", "doubt": "For its gases to leave at 100 °C, the model's crowding has to weaken their binding: SiCl2's by at least 1.3 eV. On a real face they may stay, or react in another way.", "route": "One closed route along that cycle's net flows, for one unit of NiSi2. Others run beside it, so its net reaction needn't be the balance.", "net": {"reaction": "1/2 [NiCl2]2(g) + Si3H8(g) → NiSi2(s) + SiCl2(g) + 4 H2(g)", "electronic energy, and free energy at 200, 300 and 400 °C with each gas at 1 bar, in eV": {"rev-vdW-DF2": [-2.68, -4.47, -4.8, -5.13], "r²SCAN+rVV10": [-2.05, -3.84, -4.17, -4.5], "optB88-vdW": [-2.31, -4.1, -4.43, -4.76], "RPBE": [-1.87, -3.66, -3.99, -4.32]}, "agreement": "The functionals agree on the sign at 300 °C, where they differ by up to 0.81 eV, or 19% of its mean size.", "by_other_methods": {"about": "Enthalpy at 298 K, partly from measurement. The gases and the solid's free atoms are in each method, in Gaussians, with rev-vdW-DF2's vibrations. The atoms condense by their elements' measured enthalpies of sublimation (CRC Handbook, 2000), and a compound forms from its elements in rev-vdW-DF2. It has no spin–orbit coupling, whose lowering of a heavy atom would put deposition further downhill. No rate or simulation uses it. Against the tabulated enthalpies of 12 reductions of gaseous halides and oxides by H₂, the mean absolute error was 0.46 eV (20% of the mean size) in ωB97M-V, 0.55 (23%) in ωB97M(2) and 0.35 (15%) in CCSD(T). So ωB97M-V missed our pass mark (0.5 eV and 15%). On the 26 reactions by which the slabs' methods were checked, the mean absolute error was 0.72 eV (21% of the mean size) in ωB97M-V, 0.85 (25%) in ωB97M(2) and 0.32 (9.4%) in CCSD(T). On the 3 that burn ligands, the mean absolute error was 1.68 eV (2.7% of the mean size) in ωB97M-V, 1.68 (2.7%) in ωB97M(2) and 0.32 (2.1%) in CCSD(T) (on the 1 that gave a value). No scored case had Rh or Ir. The double hybrid ωB97M(2) can break down on Ni and Co complexes: it gives 4.0 eV for Ni(CO)4 → Ni + 4 CO, over twice CCSD(T)'s 1.9. No scored case had Co.", "enthalpy_at_25_°C_eV": {"ωB97M-V": -2.38, "ωB97M(2)": -2.16}}}, "doses": [{"dose": "NiCl2", "sum": "1/2 [NiCl2]2(g) + 3/2 Si* → 1/2 Ni2Si(s) + SiCl2(g)", "steps": [{"step": "[NiCl2]2(g) → 2 NiCl2*", "times": "1/2", "rev-vdW-DF2": [-6.69, 0.0, 3.5, 2.4, 1.1], "r²SCAN+rVV10": [0.0], "optB88-vdW": [-6.52, 0.0, 3.4, 2.2, 0.9], "RPBE": [-4.82, 0.0, 0.0, -1.1, -2.0]}, {"step": "NiCl2* + Si* → NiCl* + SiCl*", "note": "Its top is the highest of several saddles.", "rev-vdW-DF2": [0.03, 0.25, 10.1, 10.5, 10.9], "r²SCAN+rVV10": [0.01, 0.23, 10.2, 10.6, 10.9], "optB88-vdW": [0.05, 0.25, 10.0, 10.5, 10.8], "RPBE": [-0.15, 0.32, 9.3, 9.9, 10.3], "bonds_at_the_saddle": "Ni–Cl 2.33 Å, Cl–Si 2.99 Å", "log10_prefactor": 12.7}, {"step": "NiCl* → Ni* + Cl*", "rev-vdW-DF2": [0.12, 0.25, 9.9, 10.3, 10.7], "r²SCAN+rVV10": [0.23, 0.35, 8.9, 9.5, 10.0], "optB88-vdW": [0.05, 0.2, 10.4, 10.8, 11.1], "RPBE": [0.07, 0.21, 10.3, 10.7, 11.0], "bonds_at_the_saddle": "Ni–Cl 3.02 Å", "log10_prefactor": 12.6}, {"step": "SiCl* + Cl* → SiCl2*", "rev-vdW-DF2": [0.13, 0.24, 9.9, 10.3, 10.6], "r²SCAN+rVV10": [0.01, 0.18, 10.5, 10.8, 11.1], "optB88-vdW": [0.16, 0.25, 9.8, 10.2, 10.5], "RPBE": [0.35, 0.44, 7.7, 8.5, 9.1], "bonds_at_the_saddle": "Si–Cl 2.75 Å", "log10_prefactor": 12.4}, {"step": "SiCl2* → SiCl2(g)", "rev-vdW-DF2": [-10.8, -5.9, -2.6], "r²SCAN+rVV10": [3.21, 3.21, -16.2, -10.5, -6.4], "optB88-vdW": [2.56, 2.56, -9.3, -4.7, -1.5], "RPBE": [1.88, 1.88, -2.0, 1.3], "log10_prefactor": 17.8}, {"step": "Ni* → Ni(s)", "reaction_energy_eV": {"rev-vdW-DF2": -0.06, "r²SCAN+rVV10": -0.2, "optB88-vdW": -0.02, "RPBE": 0.08}}, {"step": "1/2 Ni(s) + Si* → 1/2 NiSi2(s)", "times": "2", "reaction_energy_eV": {"rev-vdW-DF2": -0.05, "r²SCAN+rVV10": -0.16, "optB88-vdW": -0.03, "RPBE": 0.04}}, {"step": "2/3 NiSi2(s) → 1/3 Ni2Si(s) + Si*", "times": "3/2", "reaction_energy_eV": {"rev-vdW-DF2": -0.32, "r²SCAN+rVV10": -0.2, "optB88-vdW": -0.32, "RPBE": -0.39}}]}, {"dose": "Si3H8", "sum": "1/2 Ni2Si(s) + Si3H8(g) → NiSi2(s) + 4 H2(g) + 3/2 Si*", "steps": [{"step": "Si3H8(g) → Si3H8*", "rev-vdW-DF2": [-3.5, 0.0, 4.9, 4.9, 4.8], "r²SCAN+rVV10": [-3.94, 0.0, 4.9, 4.9, 4.8], "optB88-vdW": [-3.22, 0.0, 4.9, 4.9, 4.8], "RPBE": [-2.22, 0.0, 4.9, 4.9, 4.8]}, {"step": "Si3H8* → SiH3SiH2SiH2* + H*, with no saddle by assumption", "note": "Many starts of Si3H8* fell apart as they relaxed on the learned potential PET-MAD, so the simulation lets it split and rejoin with no saddle, beside any path that has one. DFT didn't test that.", "reaction_energy_eV": {"rev-vdW-DF2": -0.68, "r²SCAN+rVV10": -0.74, "optB88-vdW": -0.48, "RPBE": -0.65}}, {"step": "SiH3SiH2SiH2* → SiH2SiH2* + SiH3*", "rev-vdW-DF2": [-0.64, 0.18, 10.9, 11.2, 11.4], "r²SCAN+rVV10": [-0.84, 0.11, 11.6, 11.8, 11.9], "optB88-vdW": [-0.59, 0.23, 10.3, 10.7, 11.0], "RPBE": [-0.49, 0.28, 9.8, 10.3, 10.6], "bonds_at_the_saddle": "Si–Si 3.46 Å", "log10_prefactor": 12.7}, {"step": "SiH2SiH2* → 2 SiH2*", "rev-vdW-DF2": [0.06, 0.53, 7.5, 8.4, 9.1], "r²SCAN+rVV10": [-0.06, 0.48, 7.9, 8.8, 9.4], "optB88-vdW": [0.18, 0.58, 7.0, 8.0, 8.8], "RPBE": [0.16, 0.58, 7.0, 8.0, 8.8], "bonds_at_the_saddle": "Si–Si 2.90 Å", "log10_prefactor": 13.1}, {"step": "SiH3* → SiH2* + H*", "rev-vdW-DF2": [0.37, 0.37, 9.9, 10.5, 11.0], "r²SCAN+rVV10": [0.43, 0.43, 9.4, 10.1, 10.7], "optB88-vdW": [0.39, 0.41, 9.6, 10.3, 10.8], "RPBE": [0.35, 0.37, 9.9, 10.5, 11.0], "bonds_at_the_saddle": "Si–H 2.37 Å", "log10_prefactor": 13.8}, {"step": "SiH2* → SiH* + H*", "times": "3", "rev-vdW-DF2": [0.03, 0.34, 10.3, 10.8, 11.2], "r²SCAN+rVV10": [0.02, 0.41, 9.5, 10.2, 10.7], "optB88-vdW": [0.06, 0.37, 9.9, 10.5, 10.9], "RPBE": [-0.06, 0.3, 10.6, 11.1, 11.5], "bonds_at_the_saddle": "Si–H 2.30 Å", "log10_prefactor": 13.8}, {"step": "SiH* → Si* + H*", "times": "3", "rev-vdW-DF2": [-0.02, 0.22, 11.4, 11.7, 12.0], "r²SCAN+rVV10": [0.17, 0.29, 10.7, 11.1, 11.5], "optB88-vdW": [0.01, 0.29, 10.7, 11.2, 11.5], "RPBE": [-0.05, 0.37, 9.9, 10.5, 10.9], "bonds_at_the_saddle": "Si–H 1.91 Å", "log10_prefactor": 13.7}, {"step": "1/3 Ni2Si(s) + Si* → 2/3 NiSi2(s)", "times": "3/2", "reaction_energy_eV": {"rev-vdW-DF2": 0.32, "r²SCAN+rVV10": 0.2, "optB88-vdW": 0.32, "RPBE": 0.39}}, {"step": "2 H* → H2*", "times": "4", "rev-vdW-DF2": [-0.04, 0.4, 9.3, 10.1, 10.7], "r²SCAN+rVV10": [-0.05, 0.37, 9.7, 10.4, 10.9], "optB88-vdW": [-0.09, 0.4, 9.4, 10.2, 10.7], "RPBE": [-0.01, 0.47, 8.7, 9.6, 10.2], "bonds_at_the_saddle": "H–H 1.59 Å", "log10_prefactor": 13.7}, {"step": "H2* → H2(g)", "times": "4", "rev-vdW-DF2": [0.58, 0.58, 9.0, 9.9, 10.6], "r²SCAN+rVV10": [0.73, 0.73, 7.4, 8.6, 9.5], "optB88-vdW": [0.52, 0.52, 9.7, 10.5, 11.1], "RPBE": [0.37, 0.37, 11.2, 11.7, 12.1], "log10_prefactor": 15.0}]}]}, "competing_reactions": {"fastest_steps_of_each_reactant_and_ligand": {"NiCl2*": [{"step": "NiCl2* → NiCl* + Cl*", "rev-vdW-DF2": [-0.18, 0.22, 10.5, 10.9, 11.2], "r²SCAN+rVV10": [-0.25, 0.22, 10.4, 10.8, 11.1], "optB88-vdW": [-0.13, 0.24, 10.2, 10.7, 11.0], "RPBE": [-0.12, 0.22, 10.4, 10.8, 11.1], "bonds_at_the_saddle": "Ni–Cl 2.87 Å", "log10_prefactor": 12.8}, {"step": "NiCl2* + Si* → NiCl* + SiCl*", "values": "as above"}, {"step": "NiCl2* + SiH3* → NiCl* + SiH3Cl*", "note": "In DFT further bonds parted beyond its top.", "rev-vdW-DF2": [0.38, 1.07, 1.6, 3.7, 5.1], "r²SCAN+rVV10": [0.45, 1.25, -0.3, 2.0, 3.7], "optB88-vdW": [0.33, 0.92, 3.2, 5.0, 6.2], "RPBE": [0.31, 0.96, 4.6, 5.9], "bonds_at_the_saddle": "Ni–Cl 2.94 Å, Cl–Si 2.52 Å", "log10_prefactor": 13.0}, {"step": "NiCl2* → NiCl2(g)", "rev-vdW-DF2": [3.88, 3.88, -23.6, -16.5, -11.6], "r²SCAN+rVV10": [3.69, 3.69, -21.6, -14.9, -10.2], "optB88-vdW": [3.79, 3.79, -22.5, -15.7, -10.9], "RPBE": [2.74, 2.74, -11.5, -6.5, -3.1], "log10_prefactor": 17.6}], "Si3H8*": [{"step": "Si3H8* → SiH3SiH2* + SiH3*", "note": "Its lowest proposed path had no saddle. Any further barrier is the height of a pose on that path over the lowest one.", "rev-vdW-DF2": [-1.29, 0.0, 13.0, 13.1, 13.1], "r²SCAN+rVV10": [-1.56, 0.0, 13.0, 13.1, 13.1], "optB88-vdW": [-1.07, 0.0, 13.0, 13.1, 13.1], "RPBE": [-1.13, 0.0, 13.0, 13.1, 13.1], "log10_prefactor": 13.1}, {"step": "Si3H8* → SiH3SiH2SiH2* + H*", "rev-vdW-DF2": [-0.68, 0.02, 13.0, 13.1, 13.1], "r²SCAN+rVV10": [-0.74, 0.02, 13.0, 13.1, 13.1], "optB88-vdW": [-0.48, 0.03, 12.9, 13.0, 13.0], "RPBE": [-0.65, 0.03, 13.0, 13.0, 13.0], "bonds_at_the_saddle": "Si–H 2.10 Å", "log10_prefactor": 13.3}, {"step": "Si3H8* → SiH3SiHSiH3* + H*", "rev-vdW-DF2": [-0.78, 0.49, 8.8, 9.7, 10.3], "r²SCAN+rVV10": [-0.99, 0.52, 8.5, 9.4, 10.1], "optB88-vdW": [-0.46, 0.48, 8.9, 9.8, 10.4], "RPBE": [-0.66, 0.29, 10.9, 11.4, 11.8], "bonds_at_the_saddle": "Si–H 2.59 Å", "log10_prefactor": 14.0}, {"step": "Si3H8* → Si3H8(g)", "rev-vdW-DF2": [3.5, 3.5, -18.2, -11.7, -7.2], "r²SCAN+rVV10": [3.94, 3.94, -22.9, -15.6, -10.5], "optB88-vdW": [3.22, 3.22, -15.2, -9.2, -5.1], "RPBE": [2.22, 2.22, -4.6, -0.5, 2.4], "log10_prefactor": 19.0}]}, "the_precursor_alone": {"about": "One dose and purge of the precursor on the clean face at 400 °C, in rev-vdW-DF2's simulation.", "gases_given_off_less_taken_up_per_nm2": {"NiCl2(g)": -29, "Cl2(g)": 16, "SiCl4(g)": 5.0, "[NiCl2]2(g)": -0.12}, "left_on_each_nm2": {"Ni*": 3.8, "NiCl2*": 3.4, "Cl*": 0.57, "NiCl*": 0.13}, "doubt": "For its gases to leave at 400 °C, the model's crowding has to weaken their binding: Cl2's by at least 2.0 eV. On a real face they may stay, or react in another way.", "one_of_its_routes": "NiCl2(g) → Ni(s) + Cl2(g)", "steps": [{"step": "NiCl2(g) → NiCl2*", "rev-vdW-DF2": [-3.88, 0.0, 3.4, 3.8, 3.8], "r²SCAN+rVV10": [-3.69, 0.0, 3.2, 3.8, 3.8], "optB88-vdW": [-3.79, 0.0, 3.5, 3.8, 3.8], "RPBE": [-2.74, 0.0, 3.9, 3.8, 3.8]}, {"step": "NiCl2* → NiCl* + Cl*", "values": "as above"}, {"step": "NiCl* → Ni* + Cl*", "values": "as above"}, {"step": "2 Cl* → Cl2(g)", "note": "No minimum was found for Cl2*, whose pieces stand for it.", "rev-vdW-DF2": [4.29, 4.29, -29.4, -21.6, -16.1], "r²SCAN+rVV10": [4.76, 4.76, -34.3, -25.7, -19.6], "optB88-vdW": [4.29, 4.29, -29.3, -21.5, -16.0], "RPBE": [3.57, 3.57, -21.7, -15.2, -10.7], "log10_prefactor": 16.2}, {"step": "Ni* → Ni(s)", "values": "as above"}]}, "by_thermodynamics": {"about": "Each reactant's most favourable overall reaction by itself or with the film, whatever its rate, among the calculated solids and this network's gases, by rev-vdW-DF2's free energy at 300 °C.", "NiCl2": {"reaction": "55/14 Ni2Si(s) + NiCl2(g) → 2/7 Ni31Si12(s) + 1/2 SiCl4(g)", "electronic energy, and free energy at 200, 300 and 400 °C with each gas at 1 bar, in eV": {"rev-vdW-DF2": [-2.46, -1.95, -1.85, -1.75], "r²SCAN+rVV10": [-2.12, -1.62, -1.51, -1.41], "optB88-vdW": [-2.48, -1.97, -1.86, -1.76], "RPBE": [-1.92, -1.41, -1.31, -1.21]}, "agreement": "The functionals agree on the sign at 300 °C, where they differ by up to 0.55 eV, or 34% of its mean size."}, "Si3H8": {"reaction": "3 Ni2Si(s) + Si3H8(g) → 6 NiSi(s) + 4 H2(g)", "electronic energy, and free energy at 200, 300 and 400 °C with each gas at 1 bar, in eV": {"rev-vdW-DF2": [-1.95, -3.32, -3.57, -3.83], "r²SCAN+rVV10": [-1.71, -3.09, -3.33, -3.59], "optB88-vdW": [-1.64, -3.01, -3.25, -3.51], "RPBE": [-1.15, -2.53, -2.77, -3.03]}, "agreement": "The functionals agree on the sign at 300 °C, where they differ by up to 0.80 eV, or 25% of its mean size."}}, "decomposition_in_the_gas": {"method": "Single points in Gaussian bases in our DFT code, on PBE0-D3(BJ) structures, for the single steps that a search with the learned potential OrbMol-v2 found likeliest. Saddles have transition-state theory's rates, and bonds that break without one a ceiling, from rejoining at every collision. The rates are for 10 Pa of the vapour in 100 Pa of N2, and are forward ones alone, so less is lost where the products rejoin. Surfaces, chains and routes of several steps aren't counted, and can be far faster. Against 5 measured rates of silanes' and aluminium alkyls' eliminations at high pressure, the rates were off by a mean factor of 18.1 in ωB97M-V, 19.8 in PBE0-D3(BJ) and 86.0 in r²SCAN-D4. As free-energy barriers, in ωB97M-V, 8 differences between them of over 0.2 eV (0.68 on average) were 29% off, and 100% had the right sign. So ωB97M-V missed our pass mark (tenfold, with differences under 50% off and 85% right in sign). No transition metal's rate was checked, nor the slowing at low pressure. These rates aren't in the simulation.", "NiCl2": {"fastest_at_400_°C": "NiCl2 → NiCl + Cl", "doubts": ["These are the rates of the route through single NiCl2 alone, and neither the vapour's rate nor a ceiling on it: at 300 °C it's mostly oligomers, which may decompose far faster by themselves."], "log10 of the calculated channels' forward rate per second at 200, 300 and 400 °C": {"ωB97M-V": [-29.8, -21.9, -16.8], "PBE0-D3(BJ)": [-31.4, -23.2, -17.9], "r²SCAN-D4": [-35.1, -26.2, -20.6], "ωB97M(2)": [-28.6, -20.9, -16.0], "CCSD(T)": [-32.5, -24.1, -18.7]}, "notes_on_the_results": {"doubts": ["The splitting of Ni2Cl4 isn't counted as decomposition. In ωB97M-V, under 0.1% of the formula units in 10 Pa are single NiCl2 at 100 °C, and 96.7% at 400 °C. The total lacks their reactions with each other, and the oligomers' own channels."]}}, "Si3H8": {"fastest_at_400_°C": "Si3H8 → SiH3SiH + SiH4", "log10 of a ceiling on the calculated channels' forward rate per second at 200, 300 and 400 °C": {"ωB97M-V": [-6.4, -2.3, 0.6], "PBE0-D3(BJ)": [-8.8, -4.2, -1.2], "r²SCAN-D4": [-8.9, -4.2, -1.1], "ωB97M(2)": [-6.9, 0.2], "CCSD(T)": [-7.0, 0.2]}}}}, "simulated_growth": {"about": "Simulated every 25 °C. Growth is the metal's atoms a nm² in the last cycle, and counts from 0.15. It's unlimited, as in chemical vapour deposition, if it's over 30 or if a dose of the precursor by itself still deposits over a quarter as much after 200 to 1,900 s of it, on the shared steps, which lack any traps or routes that this cycle's add. That deposit may then still be changing, by tenfold or more. What one reactant deposits otherwise is named at about that share, and etching is a net loss of the metal. Such rates assume an endless supply of gas. Self-limited growth needn't be saturated, since the cycle may clear the residues that stop a reactant by itself. A window is where growth is self-limited, the metal's share of the deposit is within 9 at.% of the film's, the precursor doesn't go on depositing with its residues, and no foreign solid is named. One is named only if it's favoured at the end of every dose (in unlimited growth, of the precursor's), among the elements and the incomplete set of compounds, nearly all binary, that were calculated. The face also has to hold over one atom a nm² of each of its foreign elements, even if only in whole ligands, so a solid may be favoured within a window too. Of several, the one that gains most for each of its atoms is named, though another may be more stable. All four functionals put every checked deposition from a halide, a carbonyl or RuO4 too far uphill, by about half of its enthalpy's mean size, so a lack of growth, or etching, may be false even where they agree.", "doubt": "For this halide the functionals may err downhill. rev-vdW-DF2's enthalpy of NiCl2(g) → Ni(s) + Cl2(g) at 25 °C is 0.29 eV, 63% under CCSD(T)'s 0.78 (which uses the metal's measured sublimation), and optB88-vdW's is near it. So their growth, above all by the precursor alone, may be false or begin too cold. Any metal from the precursor by itself grows at this compound face's rates, though it would soon cover the face, so such growth may be false. In rev-vdW-DF2 NiCl2's dose is over 10,000 times its vapour pressure at 50 to 275 °C, so it would probably just condense there. The model doesn't let it, so any growth there may be false. Growth counts as self-limited at 450 to 650 °C in RPBE, though it's unlimited at a lower temperature. Only thresholds tell the two apart, so it may still rise in step with the dose. In rev-vdW-DF2 at 50 to 400 °C a dose converts or removes nearly all of the main solid in the one layer within reach, so with a deeper reach it might go on. Near or below the simulated amounts of Si*, DFT's layers rebuild the face or react, so their saturation is unsure, and a real face may go on reacting.", "rev-vdW-DF2": {"outcomes": {"50 to 150 °C": "self-limited growth, off the film's composition; a dose converts or removes nearly all of the main solid within reach, so the amounts may depend on that assumed depth", "175 to 300 °C": "unlimited growth, off the film's composition, with solid NiCl2 favoured; a dose converts or removes nearly all of the main solid within reach, so the amounts may depend on that assumed depth", "325 to 650 °C": "unlimited growth, off the film's composition; a dose converts or removes nearly all of the main solid within reach, so the amounts may depend on that assumed depth"}, "°C": [100, 150, 200, 250, 300, 350, 400], "Ni in a cycle": [15, 30, 32, 34, 54, 57, 61], "Si in a cycle": [31, 60, 64, 69, 110, 110, 120], "Ni from the precursor alone": [0, 0.089, 0.76, 3.0, 6.7, 11, 16]}, "r²SCAN+rVV10": {"outcomes": {"50 to 150 °C": "self-limited growth, off the film's composition; a dose converts or removes nearly all of the main solid within reach, so the amounts may depend on that assumed depth", "175 to 300 °C": "unlimited growth, off the film's composition, with solid NiCl2 favoured; a dose converts or removes nearly all of the main solid within reach, so the amounts may depend on that assumed depth", "325 to 650 °C": "unlimited growth, off the film's composition; a dose converts or removes nearly all of the main solid within reach, so the amounts may depend on that assumed depth"}, "°C": [100, 150, 200, 250, 300, 350, 400], "Ni in a cycle": [23, 29, 30, 32, 51, 53, 52], "Si in a cycle": [45, 58, 61, 64, 100, 110, 100], "Ni from the precursor alone": [0, 0, 0.02, 0, 0, 0, 0]}, "optB88-vdW": {"outcomes": {"50 to 175 °C": "self-limited growth, off the film's composition; a dose converts or removes nearly all of the main solid within reach, so the amounts may depend on that assumed depth", "200 to 300 °C": "unlimited growth, off the film's composition, with solid NiCl2 favoured; a dose converts or removes nearly all of the main solid within reach, so the amounts may depend on that assumed depth", "325 to 650 °C": "unlimited growth, off the film's composition; a dose converts or removes nearly all of the main solid within reach, so the amounts may depend on that assumed depth"}, "°C": [100, 150, 200, 250, 300, 350, 400], "Ni in a cycle": [18, 29, 30, 43, 46, 46, 47], "Si in a cycle": [36, 58, 60, 85, 92, 93, 94], "Ni from the precursor alone": [0, 0.03, 0.068, 0.3, 0.74, 2.4]}, "RPBE": {"outcomes": {"50 to 300 °C": "self-limited growth, off the film's composition; a dose converts or removes nearly all of the main solid within reach, so the amounts may depend on that assumed depth", "325 to 425 °C": "unlimited growth, off the film's composition; a dose converts or removes nearly all of the main solid within reach, so the amounts may depend on that assumed depth", "450 to 650 °C": "self-limited growth, off the film's composition; a dose converts or removes nearly all of the main solid within reach, so the amounts may depend on that assumed depth"}, "°C": [100, 150, 200, 250, 300, 350, 400], "Ni in a cycle": [22, 24, 25, 25, 29, 40, 34], "Si in a cycle": [44, 47, 50, 50, 58, 81, 69], "Ni from the precursor alone": [0, 0, 0, 0, 0, 0, 0]}, "rev-vdW-DF2, if every adsorbate crowds every other": {"50 to 75 °C": "no growth of Ni2Si, with solid NiCl2 favoured", "100 to 250 °C": "self-limited growth, off the film's composition; a dose converts or removes nearly all of the main solid within reach, so the amounts may depend on that assumed depth", "275 to 300 °C": "unlimited growth, off the film's composition, with solid NiCl2 favoured; a dose converts or removes nearly all of the main solid within reach, so the amounts may depend on that assumed depth", "325 to 650 °C": "unlimited growth, off the film's composition; a dose converts or removes nearly all of the main solid within reach, so the amounts may depend on that assumed depth"}, "rev-vdW-DF2, if a metal atom can join or leave the film with one halogen, as at a kink": {"50 to 125 °C": "self-limited growth, off the film's composition; a dose converts or removes nearly all of the main solid within reach, so the amounts may depend on that assumed depth", "150 to 300 °C": "unlimited growth, off the film's composition, with solid NiCl2 favoured; a dose converts or removes nearly all of the main solid within reach, so the amounts may depend on that assumed depth", "325 to 650 °C": "unlimited growth, off the film's composition; a dose converts or removes nearly all of the main solid within reach, so the amounts may depend on that assumed depth"}}, "one_simulated_cycle": {"about": "Cycle 3 of rev-vdW-DF2's simulation at 100 °C, on each nm². Only the largest amounts are given.", "doses": [{"dose": "NiCl2", "gases_given_off_less_taken_up": {"SiCl2(g)": 11, "[NiCl2]2(g)": -7.7, "SiCl4(g)": 0.17, "NiCl2(g)": 0.012}, "left_after_its_purge": {"Cl*": 7.0, "SiCl3*": 1.9, "SiCl*": 1.2, "SiCl2*": 1.0}, "change_in_solids": {"Ni2Si(s)": 10, "NiSi2(s)": -5.0, "Ni3Si2(s)": 0.022}}, {"dose": "Si3H8", "gases_given_off_less_taken_up": {"H2(g)": 58, "Si3H8(g)": -15, "SiHCl3(g)": 2.3, "SiH2Cl2(g)": 0.57, "SiCl2(g)": 0.3}, "left_after_its_purge": {"Si*": 15, "Cl*": 7.4}, "change_in_solids": {"NiSi2(s)": 20, "Ni2Si(s)": -10, "Ni3Si2(s)": -0.022}}]}, "simulated_window_up_to_400_°C": {"rev-vdW-DF2": "none", "r²SCAN+rVV10": "none", "optB88-vdW": "none", "RPBE": "none", "agreement": "No functional has one.", "rev-vdW-DF2, if every adsorbate crowds every other": "none", "rev-vdW-DF2, if a metal atom can join or leave the film with one halogen, as at a kink": "none", "self-limited growth, without the window's other conditions": {"rev-vdW-DF2": "50 to 150 °C", "r²SCAN+rVV10": "50 to 150 °C", "optB88-vdW": "50 to 175 °C", "RPBE": "50 to 300 °C"}}}